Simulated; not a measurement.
{"material": "amorphous B₅₃Si₄₇ oxide", "nominal_atomic_percent": {"B": 19.38, "O": 63.44, "Si": 17.18}, "how_its_cells_were_made": "The learned potential PET-MAD-S 1.6 cooled 6 melts of about 101 atoms (starting temperature 4000 to 4500 K) at 110 to 120 K/ps, with its pressure corrected to DFT's, to 45% of their starting temperature, and then to 300 K in a few ps. VASP, in r²SCAN+rVV10 without spin, then relaxed each glass's atoms and volume at 0 K. Springs kept the hot anions from pairing. So fast a quench leaves more disorder than a real glass has, and the composition may really crystallise or unmix.", "cell": "Number 3 of 6. One cell's values scatter about the glass's.", "atoms_in_the_cell": {"B": 20, "O": 66, "Si": 18}, "structure": {"method": "A learned potential's quench, last relaxed in r²SCAN+rVV10 by our DFT code.", "cubic_cell_side_angstrom": 11.286, "positions_angstrom": {"B": [[0.92, 5.28, 6.8], [4.03, 2.8, 4.43], [10.35, 10.61, 3.25], [7.44, 10.7, 10.3], [6.11, 6.17, 4.26], [4.11, 4.62, 0.92], [4.42, 2.21, 0.22], [3.63, 9.93, 2.63], [4.99, 8.4, 4.0], [8.15, 4.13, 0.7], [9.99, 5.17, 5.52], [10.73, 2.47, 9.66], [7.13, 9.36, 4.99], [9.59, 9.65, 10.2], [2.66, 5.03, 8.65], [4.12, 8.1, 7.16], [2.58, 9.61, 5.95], [0.83, 5.0, 4.21], [3.12, 4.8, 5.44], [10.97, 9.67, 0.96]], "O": [[3.61, 4.12, 4.39], [5.21, 2.5, 8.41], [9.21, 11.26, 2.92], [1.17, 1.8, 6.24], [9.47, 4.45, 0.67], [2.75, 4.67, 0.88], [8.25, 1.86, 4.54], [3.68, 1.85, 10.42], [7.18, 0.74, 10.43], [10.01, 5.97, 9.82], [7.24, 2.64, 6.8], [3.87, 8.78, 3.31], [2.84, 3.69, 8.65], [10.08, 8.8, 6.32], [6.31, 5.45, 5.4], [11.19, 3.67, 10.12], [7.78, 2.81, 0.6], [9.4, 6.46, 5.33], [5.35, 7.54, 10.03], [11.25, 10.98, 7.11], [10.83, 10.6, 4.53], [2.93, 8.07, 10.83], [1.69, 5.07, 5.48], [4.11, 11.13, 3.06], [8.71, 7.15, 7.81], [2.83, 9.82, 1.53], [6.47, 7.64, 1.13], [6.66, 0.58, 2.89], [3.44, 5.85, 9.43], [7.58, 8.28, 5.68], [9.9, 10.07, 0.19], [5.08, 7.07, 4.26], [1.33, 9.08, 5.86], [9.62, 1.85, 10.17], [0.42, 5.63, 0.57], [3.69, 2.06, 5.52], [1.65, 5.57, 7.89], [6.13, 4.87, 7.89], [11.08, 9.95, 2.29], [0.67, 8.97, 0.36], [10.18, 8.58, 9.58], [5.97, 9.31, 4.26], [7.94, 7.51, 10.28], [4.77, 3.51, 0.48], [7.23, 5.12, 0.73], [7.79, 10.56, 4.98], [3.06, 1.18, 7.94], [3.87, 5.22, 6.47], [2.78, 10.95, 5.84], [4.88, 1.23, 1.03], [3.46, 8.27, 8.33], [4.76, 2.35, 3.4], [10.83, 4.88, 4.35], [3.69, 8.79, 6.07], [9.78, 1.84, 6.66], [6.82, 5.92, 3.14], [5.22, 7.27, 7.1], [10.91, 5.22, 6.72], [0.16, 1.84, 8.68], [2.06, 7.21, 1.81], [1.51, 5.06, 3.07], [7.56, 3.19, 9.35], [4.78, 5.7, 1.42], [9.01, 4.16, 5.68], [8.54, 10.29, 9.6], [6.59, 9.77, 10.83]], "Si": [[11.18, 9.87, 5.93], [11.19, 1.31, 7.17], [3.69, 2.34, 8.88], [2.14, 8.51, 0.85], [8.96, 7.64, 6.28], [5.43, 5.72, 6.73], [6.56, 3.31, 8.09], [6.59, 8.14, 10.87], [10.59, 4.94, 10.92], [5.14, 0.99, 2.6], [2.66, 1.17, 6.38], [8.6, 2.67, 5.91], [6.33, 6.09, 1.61], [9.22, 7.28, 9.33], [3.79, 7.42, 9.67], [8.05, 2.1, 10.46], [7.95, 0.45, 3.85], [1.67, 5.66, 1.57]]}}, "density": {"method": "The volume that VASP's r²SCAN+rVV10 gave after the learned potential's quench.", "known_error": "It was 4% from the measured density (root mean square) in 45 oxide glasses and dense films.", "g_per_cm3": 2.05}, "thermal_conductivity": {"method": "Calculated by the harmonic theory of Allen and Feldman, in r²SCAN+rVV10 without spin, by our plane-wave PAW DFT code. That relaxed the cell's atoms again at its volume, to 0.003 eV/Å, and found its force constants by perturbation theory, at 500 eV and Γ. They were interpolated to 4×4×4 wavevectors, with the long-ranged forces of the Born charges. A mode's diffusivity sums its couplings to the others by the heat flux, and we gave that sum's delta function a Gaussian's standard deviation of 1.7 meV, which is four spacings of the lower half of the modes. The modes have Bose–Einstein statistics, and the structure is frozen at every temperature. Anharmonicity, the long free paths of sound waves, any electrons' heat and a film's interfaces are left out.", "known_error": "It usually reads low, and it failed its check on films. For about 55 bulk oxide glasses at room temperature, it gave a median 0.8 of the measured value, and 0.65 to 1.1 for eight in ten. About a quarter of those were measured as diffusivities, which we multiplied by our own heat capacities. For 19 oxide and nitride films the median was 0.8 too, but that range was 0.5 to 1.6, and it predicted the changes between one laboratory's films no better than assuming none. In–Zn and In–Ga–Zn oxides read 0.45 to 0.75, and no oxide of Hf or Zr could be checked. Other temperatures are nearly unchecked, and the cold values can be much lower still, as Si₃N₄'s was at 100 K.", "cautions": ["Some of these results are doubtful; see the notes after them."], "at_300_k_w_per_m_k": 0.758, "along_x_y_and_z_at_300_k_w_per_m_k": [0.773, 0.785, 0.715], "by_temperature_w_per_m_k": {"100 K": 0.385, "150 K": 0.52, "200 K": 0.621, "250 K": 0.698, "300 K": 0.758, "400 K": 0.846, "500 K": 0.905, "600 K": 0.947}, "notes_on_the_results": {"cautions": ["In this cell, some interpolated modes away from Γ are imaginary, and are left out."]}}, "dielectric_response": {"method": "Perturbation theory in r²SCAN+rVV10 by our DFT code, on a shifted 2×2×2 mesh, with the ions' part from the harmonic modes at Γ. One soft mode can dominate that part in a cell.", "known_error": "These weren't themselves checked against measurements. In 356 oxide cells both constants were a median 2% above those of a method in VASP, whose static constant erred by about 25% against measured oxides. That one was 1.6 to 1.8 times too high for five of nine films with much La or Zr, and only 0.4 to 0.6 of the four highest measured constants, those of Nb₂O₅, SrTa₂O₆, LaLuO₃ and a bismuth borate.", "electronic_dielectric_constant": 2.15, "static_dielectric_constant": 3.68, "mean_born_charges_e": {"B": 2.27, "O": -1.59, "Si": 3.31}}, "run_times": ["r²SCAN+rVV10 relaxation, perturbation theory with a field and Allen–Feldman sums in our DFT code (104 atoms): 375 s on 16 vCPUs (AMD EPYC)."]}